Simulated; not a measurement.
{"what": "The least recoil energy that knocks Al off a surface, as in sputtering and in the ion step of plasma atomic layer etching", "surface": "hydroxylated α-Al₂O₃(0001), with 15.3 bridging OH per nm²", "kick": "It's given to the Al atom, along the outward normal.", "series": "Other records change the material, its ending, the modifier, its coverage, the kicked atoms or the angle.", "method": "Born–Oppenheimer molecular dynamics in plane-wave PAW DFT, with r²SCAN in VASP, a cutoff of 400 eV and no dipole correction. It has Γ alone, Gaussian smearing of 0.08 eV, whose free energy it follows, and the PAW files Al, H and O.", "search": "The kicked atoms are given one common velocity, and the rest start still, at 0 K. Velocity Verlet moves them on VASP's forces, with no thermostat and a time step that keeps each move under about 0.1 Å. As bonds stretch, the electrons are solved again from spin-polarised starts, and a lower state is taken. A trial near the threshold then goes back to about where that state became the lower. The energy that it still gains is added to the outward motion of the kicked atoms and their ligands. A trial ends once the leading atom has turned back, or has come clear, with whatever it carries, by 2.5 Å more than the covalent radii's sum and at least 4 Å, or by 0.8 Å less once it's over the whole slab and pulled by under 0.2 eV/Å. One that does neither in 1.6 ps or 700 steps, or that nears the slab's next image, counts as not leaving. One that is clear counts as leaving if it has energy to spare. That is its kinetic energy along the normal, less the binding that remains and the numerical drift of the total energy, of which a hot molecule, or one with atoms that weren't kicked, is charged only its rise's share. The binding comes from the slab and the fragment calculated apart, each neutral and as it stands. Kicks are tried until one that takes it off and one that doesn't lie within 6%. That assumes that a stronger kick never does less, which can fail where the atom runs into others or can take them with it. Where that seemed likely, a weaker kick was tried too.", "limits": "This is one site and one direction, and counts only the first flight. What leaves is taken to be neutral, and the electrons stay in their lowest state that was found. Their total spin is free to change, which a real flight may be too quick for, and would then cost more. There are no vibrations, which would spread the threshold, and no spin–orbit coupling, which would lower it for a heavy open-shell atom. It isn't the ion energy at which sputtering begins, since an ion passes on only part of its energy, and that has to be turned outwards.", "check_against_measurements": "Three thresholds in r²SCAN were checked against electron-beam damage. A threshold's largest part is the energy to free an atom, which was checked by 24 elements' cohesive energies, without zero-point or spin–orbit terms. In r²SCAN those are a mean of 0.36 eV (6%) off, and the differences between elements 0.51 eV (25%), of which 94% have the right sign. The three thresholds meet the marks that were set beforehand, and those differences miss theirs, of 20%. Neither check has a surface of this sort, so it's unchecked.", "slab": "Al₄₉H₂₁O₈₄, over 137 Å². The slab was cut from the bulk crystal, with 4 Al–O₃–Al layers, of which the lowest is held. Each outer Al was replaced by three H. Its back is bare and relaxed. Its lattice is r²SCAN+rVV10's, from our DFT code. Its free atoms were relaxed in r²SCAN in VASP, to a largest force of 0.03 eV/Å.", "threshold_in_r²SCAN": {"eV": 7.83, "between_eV": [7.688, 8.111], "found": "where the spare energy vanishes, by interpolation", "the_Al_leaves_just_above_it_as": "Al(OH)₃"}, "the_kicked_atoms": {"about": "In r²SCAN, before the kick. Bonds are judged by distance, up to 1.25 times the covalent radii's sum, but none is counted between a compound's cations, and only one for an H on a non-metal. Bader's charges scatter by about 0.1 e between like atoms.", "kicked_mass_Da": 27.0, "depth_of_the_Al_under_the_highest_atom_Å": 1.76, "bonds_to_the_rest_Å": {"Al–O": [1.81, 1.82, 1.83, 1.91, 1.94, 1.95]}, "in_the_way": "Going straight, a kicked Al would pass 1.57 Å from O 131. They're 1.81 Å apart at rest, and their covalent radii sum to 1.87. That atom is carried off too.", "Bader_charges_e": {"the_kicked_Al": 2.5, "mean_of_the_atoms_that_hold_it": {"O": -1.58}}, "the_slab's_gap_on_these_k_points_eV": 5.17}, "frozen_removal_energy": {"about": "The energy to take the kicked atoms far away with every atom frozen, theirs and the slab's, as single points on the r²SCAN structure. The slab and the free atoms are each neutral, and each the lowest that a few starting spins led to. The other methods start from r²SCAN's electronic states, and only rVV10 has long-range dispersion. Nothing relaxes, so it's more than a desorption energy.", "eV": {"r²SCAN": 17.38, "r²SCAN+rVV10": 17.55, "PBEsol": 16.84, "RPBE": 15.16, "HSE06": 17.85}, "the_methods": "agree that it costs energy", "spread_eV": 2.69, "spread_%_of_r²SCAN's": 15.5, "moments_in_r²SCAN_μB": {"free Al": 1, "the slab that is left": 3.0}}, "trials_in_r²SCAN": [{"kick_eV": 7.688, "outcome": "Al(OH)₃ comes clear, but would fall back", "after_fs": 370, "steps_calculated": 259, "highest_rise_Å": 5.81, "binding_that_remains_eV": 0.15, "spare_eV": -0.1, "drift_of_the_total_energy_%_of_the_kick": 14.3}, {"kick_eV": 8.111, "outcome": "Al(OH)₃ leaves", "after_fs": 284, "steps_calculated": 207, "highest_rise_Å": 5.48, "binding_that_remains_eV": 0.11, "spare_eV": 0.2, "drift_of_the_total_energy_%_of_the_kick": 10.8}, {"kick_eV": 8.557, "outcome": "Al(OH)₃ leaves", "after_fs": 290, "steps_calculated": 203, "highest_rise_Å": 6.06, "binding_that_remains_eV": 0.04, "spare_eV": 0.52, "drift_of_the_total_energy_%_of_the_kick": 10.4}, {"kick_eV": 11.47, "outcome": "Al(OH)₃ leaves", "after_fs": 215, "steps_calculated": 187, "highest_rise_Å": 6.05, "binding_that_remains_eV": 0.03, "spare_eV": 1.73, "drift_of_the_total_energy_%_of_the_kick": 5.8}, {"kick_eV": 19.12, "outcome": "Al(OH)₃ leaves", "after_fs": 119, "steps_calculated": 114, "highest_rise_Å": 4.8, "kinetic_energy_along_the_normal_eV": 4.63, "binding_that_remains_eV": -0.01, "spare_eV": 4.58, "gained_by_changes_of_spin_state_eV": 0.01, "drift_of_the_total_energy_%_of_the_kick": 0.8}, {"kick_eV": 24.63, "outcome": "Al(OH)₃ leaves", "after_fs": 108, "steps_calculated": 119, "highest_rise_Å": 4.96, "kinetic_energy_along_the_normal_eV": 6.59, "binding_that_remains_eV": 0.03, "spare_eV": 6.52, "gained_by_changes_of_spin_state_eV": 0.1, "drift_of_the_total_energy_%_of_the_kick": 0.3}], "the_slowest_flight_that_left": {"about": "In r²SCAN, after the kick of 8.111 eV. The rise, the kinetic energy and the pull are along the normal, for the centre of mass of the kicked atoms with any ligands that hung on them, less any that have broken away. Their moment is that within the PAW spheres, which hold only part of it.", "columns": ["fs", "rise_Å", "kinetic_energy_eV", "the_cell's_potential_energy_eV", "pull_back_eV_per_Å", "moment_μB"], "rows": [[7.47, 0.53, 5.51, 2.3, 7.46, 0.0], [17.02, 1.03, 2.64, 3.13, 3.72, 0.0], [30.7, 1.52, 1.2, 4.95, 2.67, 0.0], [54.94, 2.02, 0.41, 5.31, 0.02, 0.0], [96.93, 2.5, 0.2, 4.89, -0.4, 0.0], [127.67, 3.01, 1.09, 5.71, -2.17, 0.0], [144.17, 3.52, 1.31, 5.29, 0.33, 0.0], [160.67, 4.02, 1.06, 5.85, 2.98, 0.0], [230.69, 4.52, 0.26, 5.98, -2.14, 0.0], [259.24, 5.01, 0.36, 6.03, -0.5, 0.0]], "hardest_pull_eV_per_Å": 7.46, "at_a_rise_of_Å": 0.53, "as_Al(OH)₃_comes_clear": {"angle_from_the_normal_deg": 15, "kinetic_energy_of_its_sideways_motion_eV": 0.04, "kinetic_energy_of_its_rotation_and_vibration_eV": 0.68, "kinetic_energy_of_the_slab_eV": 1.71, "largest_move_of_an_atom_of_the_slab_Å": 1.27}}, "least_energy_of_a_particle_that_could_give_the_kick": {"about": "By the kinematics of one elastic head-on collision, from the r²SCAN threshold. They hold only for one direct hit from behind the atom, as by an electron that has crossed a thin foil, and aren't thresholds for a plasma's ions.", "an_ion_eV": {"He": 17.4, "Ne": 7.99, "Ar": 8.13, "Kr": 10.6, "Xe": 13.8}, "an_electron_keV": 88.6}, "tests_of_the_method": {"The frozen removal energy in r²SCAN on a shifted 2×2 mesh": {"eV": 17.39, "difference_eV": 0.01, "difference_%": 0.1}}, "structure": {"about": "In Å, with atoms counted from 0.", "cell": [[12.576, 0.0, 0.0], [-6.288, 10.891, 0.0], [0.0, 0.0, 21.5]], "symbols": ["Al", "Al", "Al", "Al", "Al", "Al", "Al", "O", "O", "O", "O", "O", "O", "O", "O", "O", "O", "O", "O", "O", "O", "O", "O", "O", "O", "O", "O", "O", "Al", "Al", "Al", "Al", "Al", "Al", "Al", "Al", "Al", "Al", "Al", "Al", "Al", "Al", "O", "O", "O", "O", "O", "O", "O", "O", "O", "O", "O", "O", "O", "O", "O", "O", "O", "O", "O", "O", "O", "Al", "Al", "Al", "Al", "Al", "Al", "Al", "Al", "Al", "Al", "Al", "Al", "Al", "Al", "O", "O", "O", "O", "O", "O", "O", "O", "O", "O", "O", "O", "O", "O", "O", "O", "O", "O", "O", "O", "O", "Al", "Al", "Al", "Al", "Al", "Al", "Al", "Al", "Al", "Al", "Al", "Al", "Al", "Al", "O", "O", "O", "O", "O", "O", "O", "O", "O", "O", "O", "O", "O", "O", "O", "O", "O", "O", "O", "O", "O", "H", "H", "H", "H", "H", "H", "H", "H", "H", "H", "H", "H", "H", "H", "H", "H", "H", "H", "H", "H", "H"], "positions": [[0.001, 0.0, 2.0], [-0.897, 4.668, 2.0], [-1.796, 9.335, 2.0], [3.594, 3.112, 2.0], [2.696, 7.78, 2.0], [8.085, 1.556, 2.0], [7.187, 6.224, 2.0], [-3.37, 9.925, 2.137], [2.019, 3.702, 2.137], [1.121, 8.369, 2.137], [6.511, 2.146, 2.137], [5.612, 6.814, 2.137], [11.002, 0.59, 2.137], [-2.472, 5.258, 2.137], [3.871, 1.453, 2.137], [2.972, 6.121, 2.137], [2.074, 10.788, 2.137], [7.464, 4.565, 2.137], [6.565, 9.233, 2.137], [-0.621, 3.009, 2.137], [-1.519, 7.677, 2.137], [1.299, 1.069, 2.137], [0.401, 5.737, 2.137], [-0.498, 10.404, 2.137], [4.892, 4.181, 2.137], [3.994, 8.848, 2.137], [9.383, 2.625, 2.137], [-4.091, 7.293, 2.137], [0.899, 2.594, 3.002], [0.001, 7.261, 3.002], [5.39, 1.038, 3.002], [4.492, 5.705, 3.002], [3.594, 10.373, 3.002], [8.984, 4.149, 3.002], [-4.49, 8.817, 3.002], [2.696, 0.519, 3.279], [1.798, 5.187, 3.28], [0.899, 9.855, 3.28], [6.288, 3.631, 3.279], [5.39, 8.298, 3.279], [10.78, 2.075, 3.279], [-2.695, 6.743, 3.28], [0.614, 4.045, 4.276], [-0.284, 8.712, 4.275], [5.105, 2.489, 4.275], [4.207, 7.156, 4.276], [9.596, 0.933, 4.275], [8.698, 5.6, 4.275], [-4.775, 10.268, 4.275], [-0.216, 1.621, 4.278], [-1.114, 6.288, 4.278], [4.276, 0.065, 4.278], [3.377, 4.732, 4.278], [2.479, 9.4, 4.278], [7.868, 3.176, 4.278], [6.97, 7.844, 4.278], [2.298, 2.116, 4.275], [1.399, 6.783, 4.275], [6.789, 0.56, 4.275], [5.891, 5.227, 4.275], [4.992, 9.895, 4.275], [10.382, 3.672, 4.275], [-3.092, 8.339, 4.275], [-6.287, 10.89, 5.152], [-0.897, 4.667, 5.153], [-1.795, 9.334, 5.152], [3.595, 3.11, 5.153], [2.696, 7.777, 5.153], [8.085, 1.555, 5.153], [7.188, 6.222, 5.152], [0.895, 2.594, 5.61], [-0.003, 7.261, 5.61], [5.387, 1.038, 5.61], [4.489, 5.705, 5.61], [3.589, 10.373, 5.611], [8.979, 4.149, 5.61], [-4.494, 8.817, 5.611], [-0.624, 3.233, 6.462], [-1.523, 7.9, 6.462], [3.867, 1.677, 6.462], [2.969, 6.344, 6.462], [8.358, 0.121, 6.462], [7.46, 4.788, 6.462], [6.562, 9.456, 6.462], [1.112, 0.964, 6.464], [0.214, 5.631, 6.465], [-0.684, 10.298, 6.464], [4.705, 4.075, 6.464], [3.807, 8.742, 6.465], [9.196, 2.519, 6.465], [8.298, 7.186, 6.464], [2.202, 3.59, 6.467], [1.304, 8.257, 6.467], [6.693, 2.034, 6.467], [5.795, 6.701, 6.467], [11.184, 0.478, 6.467], [-2.29, 5.145, 6.467], [-3.187, 9.813, 6.467], [2.696, 0.517, 7.391], [1.797, 5.185, 7.391], [0.899, 9.852, 7.391], [6.288, 3.628, 7.391], [5.391, 8.296, 7.391], [10.78, 2.073, 7.391], [-2.694, 6.741, 7.391], [12.553, 0.02, 7.722], [-0.921, 4.688, 7.723], [-1.819, 9.355, 7.722], [3.57, 3.132, 7.723], [2.672, 7.799, 7.723], [8.061, 1.576, 7.723], [7.164, 6.243, 7.722], [2.45, 1.998, 8.612], [1.551, 6.666, 8.612], [6.941, 0.442, 8.612], [6.043, 5.109, 8.612], [5.145, 9.777, 8.612], [-2.041, 3.554, 8.612], [-2.94, 8.222, 8.612], [-4.77, 10.44, 8.569], [0.619, 4.216, 8.57], [-0.279, 8.882, 8.569], [5.11, 2.659, 8.57], [4.212, 7.327, 8.57], [9.602, 1.104, 8.57], [8.704, 5.771, 8.57], [-2.217, 10.878, 8.626], [3.173, 4.655, 8.626], [2.274, 9.322, 8.626], [7.664, 3.099, 8.626], [6.766, 7.766, 8.625], [-0.421, 1.543, 8.625], [-1.319, 6.211, 8.626], [2.84, 1.713, 9.446], [1.94, 6.381, 9.447], [7.329, 0.158, 9.447], [6.432, 4.826, 9.447], [5.534, 9.493, 9.446], [-1.652, 3.269, 9.447], [-2.552, 7.938, 9.447], [0.792, 4.461, 9.482], [-0.107, 9.128, 9.481], [5.283, 2.906, 9.481], [4.384, 7.574, 9.482], [9.774, 1.35, 9.482], [8.876, 6.017, 9.482], [-4.599, 10.686, 9.481], [0.333, 2.161, 8.656], [-0.565, 6.829, 8.657], [4.825, 0.605, 8.656], [3.927, 5.274, 8.656], [3.028, 9.941, 8.656], [8.418, 3.717, 8.656], [7.519, 8.384, 8.656]], "held_atoms": [0, 1, 2, 3, 4, 5, 6, 7, 8, 9, 10, 11, 12, 13, 14, 15, 16, 17, 18, 19, 20, 21, 22, 23, 24, 25, 26, 27, 28, 29, 30, 31, 32, 33, 34], "kicked_atoms": [105], "direction_of_the_kick": [0, 0, 1], "moves_of_over_0.2_Å_by_the_end_of_the_trial_at_8.111_eV": {"Al 63": [-0.01, -0.01, 0.21], "Al 98": [-0.02, 0.07, -0.2], "Al 103": [-0.03, -0.06, -0.22], "Al 105": [-0.08, 0.4, 5.48], "O 116": [-0.28, 1.83, 5.52], "O 119": [-0.48, -0.24, 4.82], "O 123": [0.17, 0.27, 0.0], "O 126": [-0.21, 0.07, -0.04], "O 131": [0.18, -0.68, 2.93], "H 135": [-0.16, -0.05, 0.16], "H 137": [-1.34, 1.74, 4.09], "H 140": [0.14, -1.06, -0.69], "H 143": [0.35, -0.41, -0.13], "H 145": [0.11, -0.25, 0.03], "H 146": [-0.46, -0.75, 4.82], "H 147": [0.19, -1.78, 2.54], "H 149": [-0.29, 0.16, 0.0], "H 153": [-0.13, 0.18, -0.05]}}, "run_times": ["r²SCAN relaxation in VASP (154 atoms): 444 s on 32 vCPUs (AMD EPYC).", "single point in VASP (r²SCAN), 10 runs (147 to 154 atoms): 85 to 1,289 s each on 32 vCPUs (AMD EPYC, Intel Xeon).", "single points of a free atom or molecule in VASP, in several spin states (r²SCAN), 7 runs (1 to 7 atoms): 30 to 231 s each on 16 vCPUs (AMD EPYC, Intel Xeon).", "a leg of a r²SCAN trajectory in VASP, 20 runs (154 atoms): 257 to 4,755 s each on 32 vCPUs (AMD EPYC, Intel Xeon).", "single points in VASP (r²SCAN, r²SCAN+rVV10, PBEsol, RPBE), 2 runs (153 to 154 atoms): 183 to 426 s each on 32 vCPUs (AMD EPYC).", "single points of a free atom or molecule in VASP, in several spin states (r²SCAN, r²SCAN+rVV10, PBEsol, RPBE) (1 atoms): 40 s on 16 vCPUs (AMD EPYC).", "r²SCAN single point in VASP, with Bader's charges by critic2 (154 atoms): 160 s on 32 vCPUs (AMD EPYC).", "single points in VASP (r²SCAN, HSE06), 2 runs (153 to 154 atoms): 647 to 1,754 s each on 32 vCPUs (AMD EPYC, Intel Xeon).", "single points of a free atom or molecule in VASP, in several spin states (r²SCAN, HSE06) (1 atoms): 40 s on 16 vCPUs (AMD EPYC)."]}